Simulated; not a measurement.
{"formula": "Rb3K3HgF8", "space_group": "R-3m", "property": "spin–orbit splittings at the band edges", "method": {"name": "r²SCAN with spin–orbit coupling", "program": "dft", "known_error": "In our tests on 11 semiconductors with no atom heavier than tellurium, r²SCAN's split-off energies were typically 5% under the measured ones (in Carrier and Wei, arXiv:cond-mat/0403409), while its gaps are usually too narrow, and its spin splittings have had only one test against measurement (Sakano et al., arXiv:1205.3005)."}, "notes": ["The bands, and so the gap, were made self-consistent with spin–orbit coupling, with no atom moved.", "The crystal has an inversion, which with time reversal keeps every level twofold, so no band's spins are split.", "Coordinates of k are in the reciprocal axes of the conventional cell.", "The remaining notes are on the crystal's structure and ground state.", "The gap of a halide in r²SCAN is typically 25 to 35% too narrow, by our tests."], "values": {"r²SCAN_gap_without_the_coupling_eV": 3.88, "r²SCAN_gap_with_the_coupling_eV": 3.78, "valence_top_at": "zone-boundary point k = (0, 0.5, 1)", "conduction_bottom_at": "Γ", "valence_spin_splitting_meV": 0, "valence_spin_splitting_coefficient_α_eV_Å": 0, "conduction_spin_splitting_meV": 0, "conduction_spin_splitting_coefficient_α_eV_Å": 0}, "structure": {"cell": {"a": 7.605, "c": 19.161}, "sites": [["Rb", "9d", 0.5, 0, 0.5], ["K", "9e", 0.5, 0, 0], ["Hg", "3a", 0, 0, 0], ["F", "6c", 0, 0, 0.2552], ["F", "18h", 0.1465, 0.8535, 0.0684]], "relaxed_in": "r²SCAN", "starting_structure": "a calculated one from the Alexandria database"}, "ground_state": {"method": "r²SCAN", "program": "dft", "energy_above_hull_meV_per_atom": 14, "magnetic_order": "none"}, "notes_on_the_results": {"notes": ["Without the coupling, neither edge is a threefold level that lies clear of the other bands, so no split-off energy is given."]}, "run_times": {"this_property": ["r²SCAN+SOC single point with band energies (15 atoms, 3×3×3 k-mesh, with a search for the band edges over many further k-points): 13 s on 16 vCPUs (Intel Xeon)."]}}